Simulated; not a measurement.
{"formula": "C7H8Cl2O4", "space_group": "C2", "property": "spin–orbit splittings at the band edges", "method": {"name": "r²SCAN with spin–orbit coupling", "program": "dft", "known_error": "In our tests on 11 semiconductors with no atom heavier than tellurium, r²SCAN's split-off energies were typically 5% under the measured ones (in Carrier and Wei, arXiv:cond-mat/0403409), while its gaps are usually too narrow, and its spin splittings have had only one test against measurement (Sakano et al., arXiv:1205.3005)."}, "notes": ["The bands, and so the gap, were made self-consistent with spin–orbit coupling, with no atom moved.", "Coordinates of k are in the reciprocal axes of the conventional cell.", "The remaining notes are on the crystal's structure and ground state.", "In a crystal of molecules, the gap in r²SCAN+rVV10 was typically 35 to 45% narrower than by G₀W₀ in our tests."], "values": {"r²SCAN_gap_without_the_coupling_eV": 4.02, "r²SCAN_gap_with_the_coupling_eV": 4.02, "valence_top_at": "zone-boundary point k = (1, 0, 0)", "conduction_bottom_at": "Γ", "valence_spin_splitting_meV": 0, "valence_spin_splitting_coefficient_α_eV_Å": "under 0.05", "conduction_spin_splitting_meV": 0, "conduction_spin_splitting_coefficient_α_eV_Å": "under 0.05"}, "structure": {"cell": {"a": 14.15, "b": 8.874, "c": 9.613, "beta": 130.43}, "sites": [["C", "2a", 0, 0, 0], ["C", "2b", 0, 0.303, 0.5], ["C", "4c", 0.005, 0.0556, 0.4243], ["C", "4c", 0.0152, 0.7522, 0.093], ["C", "4c", 0.0966, 0.7045, 0.9269], ["C", "4c", 0.1038, 0.0937, 0.0395], ["C", "4c", 0.1146, 0.3975, 0.5844], ["C", "4c", 0.1351, 0.0074, 0.5053], ["H", "4c", 0.0603, 0.9787, 0.6883], ["H", "4c", 0.0668, 0.172, 0.9272], ["H", "4c", 0.0906, 0.6749, 0.1921], ["H", "4c", 0.1027, 0.4627, 0.4778], ["H", "4c", 0.1279, 0.475, 0.6838], ["H", "4c", 0.1469, 0.1585, 0.164], ["H", "4c", 0.1735, 0.0229, 0.0566], ["H", "4c", 0.1965, 0.3269, 0.6511], ["O", "4c", 0.0228, 0.204, 0.638], ["O", "4c", 0.0515, 0.9003, 0.1535], ["O", "4c", 0.1529, 0.7778, 0.8997], ["O", "4c", 0.2167, 0.0835, 0.5404], ["Cl", "4c", 0.1341, 0.51, 0.9928], ["Cl", "4c", 0.1544, 0.8089, 0.5506]], "relaxed_in": "r²SCAN+rVV10", "starting_structure": "a measured one from the Crystallography Open Database"}, "ground_state": {"method": "r²SCAN+rVV10", "program": "dft", "energy_above_hull_meV_per_atom": 270, "magnetic_order": "none"}, "notes_on_the_results": {"notes": ["Without the coupling, the conduction edge at Γ has three levels within 284 meV. With it, the second pair of levels there lies 281 meV higher than the first, and the third 284 meV higher. The closest fit to one threefold level has a split-off energy of 1.0 meV. That doesn't count as a value, since unrelated levels can fit so small an energy by chance.", "Without the coupling, the valence edge isn't a threefold level that lies clear of the other bands, so it gets no split-off energy.", "Spins at the valence edge: the band's two branches lie within 1 meV of each other. Near the zone-boundary point k = (1, 0, 0) they have no splitting that is linear in k, or one with a coefficient under 0.05 eV Å.", "Spins at the conduction edge: the band's two branches lie within 1 meV of each other. Near Γ they have no splitting that is linear in k, or one with a coefficient under 0.05 eV Å."]}, "run_times": {"this_property": ["r²SCAN single point (42 atoms, 24 k-points): 20 s on 4 vCPUs (AMD EPYC).", "r²SCAN single point (42 atoms, 96 k-points): 20 s on 16 vCPUs (AMD EPYC).", "r²SCAN single point with band energies, 2 runs (42 atoms, 24 k-points): 12 s (bands at 22 k-points) and 21 s (bands at 73 k-points) on 16 vCPUs (AMD EPYC).", "r²SCAN+SOC single point with band energies (42 atoms, 24 k-points, with a search for the band edges over many further k-points): 2.1 min on 16 vCPUs (AMD EPYC).", "Together these used 50 vCPU-minutes."]}}